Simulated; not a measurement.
{"formula": "CdBeTe2", "space_group": "Pna2_1", "property": "orbital make-up of the electronic states", "method": {"name": "r²SCAN+rVV10, with Löwdin's projections of the states", "program": "our DFT code", "known_error": "In our tests on 61 crystals, our DFT code and VASP agreed within 0.05 eV on a centre and 1 point on a share nine times in ten, but another choice of orbitals often changes a share by 10 to 60% of itself, and typically moves a centre by 0.1 eV, or by 0.3 for an early metal's d and 0.7 for a metal's p."}, "notes": ["Our DFT code projects the states on free atoms' orbitals, made orthogonal by Löwdin's method, and our own script averages over energy, so counts and shares are approximate.", "A shell's centre is the mean energy of the middle 80% of its filled states, over all its element's atoms, and its marks are the means around their 10% and 90% points. Its count includes its share of the bonds, so a formally empty shell has one too.", "In our tests against measurement (in arXiv:1505.05245 and arXiv:2007.11150), r²SCAN put the d states of Zn and Cd 1.6 to 3.2 eV too high.", "Energies are from the valence-band top, and states are counted down to −17 eV. A shell may have gaps between its marks, so its centre is a mean and needn't be a level. Weight in a distant band can pull a mark far out, and the centre too.", "The shares of the highest filled and the lowest empty state are means over any states that are degenerate with them. Those within 0.3 eV can differ, since a flatter band nearby can outweigh that state.", "These states are calculated without spin–orbit coupling, which would split Te 5p.", "The remaining notes are on the crystal's structure and ground state.", "The gap in r²SCAN+rVV10 is typically 20 to 30% too narrow, by our tests.", "With spin–orbit coupling a gap in r²SCAN+rVV10 is usually too narrow, so it needn't be nearer the real one than the gap without."], "caution": "Some of these results are doubtful; see the notes after them.", "structure": {"cell": {"a": 7.326, "b": 8.611, "c": 7.044}, "sites": [["Cd", "4a", 0.0871, 0.1232, 0], ["Be", "4a", 0.0735, 0.6261, 0.0023], ["Te", "4a", 0.0592, 0.6021, 0.6542], ["Te", "4a", 0.1062, 0.1479, 0.602]], "relaxed_in": "r²SCAN+rVV10", "starting_structure": "a calculated one from the Alexandria database"}, "values": {"filled_shells": {"Cd 4d": {"electrons_per_atom": 10.0, "centre_eV": -8.44, "lower_mark_eV": -8.6, "upper_mark_eV": -8.2}, "Te 5s": {"electrons_per_atom": 1.6, "centre_eV": -11.06, "lower_mark_eV": -11.7, "upper_mark_eV": -7.9}, "Te 5p": {"electrons_per_atom": 4.6, "centre_eV": -2.39, "lower_mark_eV": -4.7, "upper_mark_eV": -0.8}}, "shares_within_0.3_eV_of_the_valence_band_top_percent": {"Te 5p": 92, "Cd 4d": 2, "the rest": 6}, "shares_within_0.3_eV_of_the_conduction_band_bottom_percent": {"Te 5p": 16, "Te 5s": 9, "the rest": 74}, "shares_of_the_highest_filled_state_percent": {"Te 5p": 93, "Cd 4d": 2, "the rest": 5}, "shares_of_the_lowest_empty_state_percent": {"Te 5p": 20, "Te 5s": 4, "the rest": 76}}, "ground_state": {"method": "r²SCAN+rVV10", "program": "our DFT code", "energy_above_hull_meV_per_atom": 18, "magnetic_order": "none"}, "notes_on_the_results": {"notes": ["The rest of the states lies in shells that aren't named, such as most elements' outer s, or in no orbital, as between the atoms. At the conduction-band bottom it is so large that the named shells are a poor description. Most metals' empty p shells aren't projected on, so their neighbours' counts and shares take in part of that weight."]}, "run_times": {"this_property": ["Our DFT code, r²SCAN+rVV10 single point with density of states (16 atoms, 48 k-points, 448-point k-mesh for the density of states): 59 s on 16 vCPUs (AMD EPYC)."]}}